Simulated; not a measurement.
{"formula": "Ca6Ge2O", "space_group": "Fm-3m", "property": "infrared spectrum", "method": {"name": "r²SCAN, from the harmonic vibrations at Γ and the Born charges", "program": "dft", "known_error": "In our tests of r²SCAN on 200 measured infrared and Raman lines of 41 crystals, half of the frequencies were within 1.6% and nine in ten within 7%, soft ones worst, but no intensity was compared with a measurement."}, "notes": ["By symmetry, the optical modes are A1g + Eg + 2T2g, seen in Raman spectra alone; 3T1u, seen in infrared spectra alone; and T1g + T2u, seen in neither.", "Only a few kinds of bond are examined in naming a mode's motion, so it may also stretch others.", "The lines are at their harmonic, transverse frequencies, and a negative one is imaginary. Stability away from Γ wasn't calculated. Intensities are areas, averaged over directions and for a mole of the formula as it's written. A relative one has the largest as 100, and is null where symmetry forbids the line. Only the main shares of the kinetic energy are given."], "caution": "Some of these results are doubtful; see the notes after them.", "values": {"infrared_active_lines": 3, "strongest_line_cm-1": null, "as_calculated_for_the_unstable_structure": {"strongest_line_cm-1": 359, "its_intensity_km_per_mol": 2848, "total_intensity_km_per_mol": 5941, "highest_polar_longitudinal_frequency_cm-1": 382, "lines": [{"frequency_cm-1": -71, "symmetry": "T1g", "relative_intensity": null, "raman_active": false, "kinetic_energy": "Ca 100%"}, {"frequency_cm-1": 100, "symmetry": "T1u", "relative_intensity": 90, "raman_active": false, "kinetic_energy": "Ge 63%, Ca 37%"}, {"frequency_cm-1": 105, "symmetry": "T2g", "relative_intensity": null, "raman_active": true, "kinetic_energy": "Ge 99%"}, {"frequency_cm-1": 115, "symmetry": "T2u", "relative_intensity": null, "raman_active": false, "kinetic_energy": "Ca 100%"}, {"frequency_cm-1": 181, "symmetry": "Eg", "relative_intensity": null, "raman_active": true, "kinetic_energy": "Ca 100%"}, {"frequency_cm-1": 204, "symmetry": "T2g", "relative_intensity": null, "raman_active": true, "kinetic_energy": "Ca 99%"}, {"frequency_cm-1": 255, "symmetry": "T1u", "relative_intensity": 19, "raman_active": false, "kinetic_energy": "Ca 93%"}, {"frequency_cm-1": 332, "symmetry": "A1g", "relative_intensity": null, "raman_active": true, "kinetic_energy": "Ca 100%"}, {"frequency_cm-1": 359, "symmetry": "T1u", "relative_intensity": 100, "raman_active": false, "kinetic_energy": "O 90%", "motion": "stretches Ca–O"}]}}, "structure": {"cell": {"a": 9.562}, "sites": [["Ca", "24e", 0.2461, 0, 0], ["Ge", "8c", 0.25, 0.25, 0.25], ["O", "4a", 0, 0, 0]], "relaxed_in": "r²SCAN", "starting_structure": "a calculated one from the Materials Project"}, "ground_state": {"method": "r²SCAN", "program": "dft", "energy_above_hull_meV_per_atom": 90, "magnetic_order": "none"}, "notes_on_the_results": {"notes": ["The second strongest line, at 100 cm⁻¹, is 90% as strong as the strongest, so a small error could make them change places. No line or strength counts as a value, since the structure is unstable.", "The Born charges, as means over directions and each element's atoms, are 1.97 for Ca, −3.99 for Ge and −3.87 for O. A line's dipole needn't follow from the mean Born charges, since their principal values run from 0.97 to 2.47 for Ca. A flat surface's strongest phonon polariton, at which the permittivity is −1, lies at 380 cm⁻¹.", "An imaginary frequency means that in r²SCAN the crystal would distort along that vibration. Moving the atoms along the vibration at 71i cm⁻¹ would lower the space group to I4/m, R-3 or C2/m, or further, depending on how its components are combined.", "The remaining notes are on the crystal's structure and ground state.", "Another structure of this formula, one from Alexandria in space group P2_1/c, lies 25 meV per atom below the crystal.", "At its size, the gap in r²SCAN is typically 20 to 40% too narrow, by our tests, and can be under half the real one."]}, "run_times": {"this_property": ["r²SCAN DFPT Γ-point phonons, permittivity and Born charges with their ground state (9 atoms, 6×6×6 k-mesh, 10×10×10 k-mesh for the density and further k-points of its own for the field's response): 91 s on 16 vCPUs (Intel Xeon)."]}}